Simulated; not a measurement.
{"formula": "Hf3Pd4P3", "space_group": "Pnma", "property": "surface energy and work function", "of": {"face": "(0 0 1)", "termination": "Pd, with Pd2P at 0.48 Å beneath it as cut"}, "method": {"name": "r²SCAN on a slab", "program": "dft", "known_error": "In our r²SCAN tests, work functions were 0.2 eV too low on average and up to 0.7 (37 faces of 16 crystals), and five elements' mean surface energies within 21% of measurement; compounds' are untested."}, "notes": ["The surface stress is rough: in our test on one face of a metal, it went from 0.8 to 1.9 N/m with the mesh and the thickness.", "The cut breaks 19.3 Hf–Pd (2.95 to 3.20 Å), 16.1 Pd–P (2.46 to 2.62 Å), 12.9 Pd–Pd (2.81 to 2.82 Å), 6.4 Hf–P (2.77 Å) and 3.2 Hf–Hf (3.44 Å) bonds per nm², for the two new faces together.", "The slab is bare and stoichiometric. A learned potential (PET-OMat) chose its cut and starting positions, from which r²SCAN relaxed it. A reconstruction may have been missed, and no other thickness was tried.", "The values leave out spin–orbit coupling."], "structure": {"cell": {"a": 16.397, "b": 3.785, "c": 10.002}, "sites": [["Hf", "4c", 0.0479, 0.25, 0.1179], ["Hf", "4c", 0.2395, 0.25, 0.9779], ["Hf", "4c", 0.4389, 0.25, 0.0878], ["Pd", "4c", 0.0805, 0.25, 0.8181], ["Pd", "4c", 0.1285, 0.25, 0.3821], ["Pd", "4c", 0.2939, 0.25, 0.2682], ["Pd", "4c", 0.3244, 0.25, 0.6896], ["P", "4c", 0.1769, 0.25, 0.6094], ["P", "4c", 0.3861, 0.25, 0.4663], ["P", "4c", 0.4567, 0.25, 0.8205]], "relaxed_in": "r²SCAN", "starting_structure": "a measured one from the Crystallography Open Database", "slab": {"atoms": 80, "thickness_A": 20.0, "surface_cell": {"a": 3.78, "b": 16.4, "gamma": 90.0}}}, "values": {"surface_energy_J_per_m2": 1.69, "work_function_eV": 4.44, "tensile_surface_stress_averaged_over_directions_N_per_m": 1.4, "outer_atoms_move_out_from_slab_middle_A": {"Pd": -0.24}}, "ground_state": {"method": "r²SCAN", "program": "dft", "energy_above_hull_meV_per_atom": 26, "magnetic_order": "none"}, "run_times": {"this_property": ["The learned potential PET-OMat, first guess at the structure, which DFT may not use (40 atoms): 9 s on 4 vCPUs (Intel Xeon).", "The learned potential PET-OMat, screening and relaxations of candidate slabs, 5 runs: from 57 s (at most 112 atoms, 1 face) to 3.3 min (at most 121 atoms, 9 faces) on 16 vCPUs (AMD EPYC), summing to 9.3 min.", "r²SCAN relaxation in a fixed cell, 5 runs (cell with vacuum, 6 steps): from 1.8 min (40 atoms, 40 k-points) to 10 min (80 atoms, 20 k-points) on 16 vCPUs (Intel Xeon), summing to 30 min.", "r²SCAN single point, 8 runs: from 93 s (40 atoms, 90 k-points, cell with vacuum) to 6.6 min (80 atoms, 45 k-points, cell with vacuum) on 16 vCPUs (Intel Xeon), summing to 28 min.", "Together these used 18 vCPU-hours.", "These runs were for 5 cuts of its faces together."]}}